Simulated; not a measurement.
{"formula": "Ba2CoRuO6", "space_group": "C2/m", "property": "relaxed structure and formation energy", "method": {"name": "r²SCAN+U (U = 2.3 eV on Co)", "program": "dft", "known_error": "On oxides and halides with a U in our tests, it missed measured formation enthalpies by 0.03 eV per atom and volumes by 1% on average. Its competing phases and elements may have used any of our builds. Put on one zero, their energies agreed within 0.13 meV per atom in nine of ten, but about one magnetic run in fifty ended in another state."}, "notes": ["A learned potential took the relaxation's first steps, and DFT finished it. No distortion of lower symmetry was looked for, except any that an order of spins or orbitals brings, so the crystal may be unstable against one.", "The hull is built from a list of measured and predicted phases of these elements, in the same method. Most of those were relaxed by a learned potential and then loosely by DFT, which in a few left the potential's cell as it was.", "The energies of the metals with a U, and of O₂, F₂ and Cl₂, each have a shift that is fitted to measured formation enthalpies.", "A label such as Ba1 counts that element's sites, in the structure's order.", "The formation energy is relative to bcc Ba, Co's fitted energy, hcp Ru and O₂'s fitted energy.", "Its gap is called direct or indirect in the zone of the magnetic cell, which is twice as large as the crystal's primitive cell and folds its bands.", "The calculation leaves out spin–orbit coupling, which is strong on Ru, and can change or remove the moments, and with them the order and any gap.", "r²SCAN+U can choose the wrong magnetic order, or give one to a crystal that really has none.", "With a U, an order of the d orbitals can distort a crystal far more than it really does."], "caution": "Some of these results are doubtful; see the notes after them.", "structure": {"cell": {"a": 9.806, "b": 5.789, "c": 10.046, "beta": 110.58}, "sites": [["Ba", "4i", 0.1262, 0, 0.3892], ["Ba", "4i", 0.2915, 0, 0.8604], ["Co", "2a", 0, 0, 0], ["Co", "2d", 0, 0.5, 0.5], ["Ru", "4i", 0.4041, 0, 0.2301], ["O", "4i", 0.1944, 0, 0.1229], ["O", "4i", 0.3969, 0, 0.6305], ["O", "8j", 0.0536, 0.2588, 0.88], ["O", "8j", 0.1218, 0.2772, 0.6292]], "relaxed_in": "r²SCAN+U (U = 2.3 eV on Co)", "before_relaxation": {"source": "a guess, made by putting other elements into another crystal's structure, and relaxing or resizing it with learned potentials", "space_group": "R-3m", "cell": {"a": 5.703, "c": 27.999}, "sites": [["Ba", "6c", 0, 0, 0.129], ["Ba", "6c", 0, 0, 0.2871], ["Co", "3a", 0, 0, 0], ["Co", "3b", 0, 0, 0.5], ["Ru", "6c", 0, 0, 0.4097], ["O", "18h", 0.1499, 0.8501, 0.4571], ["O", "18h", 0.1666, 0.8334, 0.6264]]}}, "values": {"formation_energy_eV_per_atom": -2.132, "energy_above_hull_meV_per_atom": 0, "band_gap_eV": 0.87, "gap_is_direct": false, "least_direct_gap_eV": 0.89, "density_g_per_cm3": 6.6, "volume_Å3_per_atom": 13.35, "magnetic_order": "antiferromagnetic", "kind_of_order_is_decided_in_this_method": false, "net_moment_μB_per_formula_unit": 0.0, "dimensions_of_bonding": 3, "is_polar": false, "nearest_neighbours_Å": {"Co–O": 1.87, "Ru–O": 1.92, "Ba–O": 2.83}, "neighbours": {"Ba1": "12 O at 2.85 to 3.05 Å [BaO₁₂ anticuboctahedron]", "Ba2": "12 O at 2.83 to 3.10 Å [BaO₁₂ cuboctahedron]", "Co1": "6 O (2 at 1.87 and 4 at 2.10 Å, the nearest two 180° apart) [CoO₆ octahedron, uneven bonds]", "Co2": "6 O at 1.92 Å [CoO₆ octahedron, angles 84 to 96°]", "Ru": "6 O (2 at 1.92, 2 at 1.96 and 2 at 1.99 Å) [RuO₆ octahedron, angles 81 to 95°]", "O1, O2 and O4": "1 Co at 1.87 to 1.92 Å, 1 Ru at 1.96 to 1.99 Å (Co–O–Ru 81 to 173°) and 4 Ba at 2.83 to 3.10 Å", "O3": "1 Ru at 1.92 Å, 1 Co at 2.10 Å (Ru–O–Co 178°) and 4 Ba at 2.84 to 3.05 Å"}, "shortest_distances_of_other_pairs_Å": {"Co–Ru": 2.54, "Ba–Ru": 3.41, "Ba–Co": 3.44, "Ba–Ba": 3.87}, "lowest_mixture_of_other_formulas": [{"formula": "Ba3CoRu2O9", "space_group": "P6_3/mmc", "share_of_atoms": 0.75, "formation_energy_eV_per_atom": -2.18, "structure_is_from": "the Materials Project"}, {"formula": "BaCoO3", "space_group": "P6_3/mmc", "share_of_atoms": 0.25, "formation_energy_eV_per_atom": -1.956, "structure_is_from": "the Materials Project"}], "energy_above_that_mixture_meV_per_atom": -9}, "notes_on_the_results": {"notes": ["The crystal's relaxation began in space group R-3m with 20 atoms in the primitive cell, and didn't keep that symmetry.", "Through its 12 O, Ba1 shares faces with 7 Ba, 4 Co and 3 Ru, and corners with 9 Ba and 3 Ru. Through its 12 O, Ba2 shares faces with 7 Ba, 3 Co and 4 Ru, and corners with 9 Ba and 3 Co. Through its 6 O, Co1 shares faces with 8 Ba, and corners with 6 Ru. Through its 6 O, Co2 shares faces with 6 Ba and 2 Ru, and corners with 6 Ba. Through its 6 O, Ru shares faces with 7 Ba and 1 Co, and corners with 3 Ba and 3 Co.", "Another structure of this formula, one built by analogy with a form of Ba₂CoIrO₆, in space group R-3m, lies 8 meV per atom above the crystal.", "The relaxed crystal is itself among the listed phases, one from our own calculations.", "The magnetic order is undecided, since the states that were compared may fill their orbitals differently.", "Against the structure on which the magnetic orders were first compared, the lowest one's relaxation strains the crystal by up to 2.3% and shifts atoms by up to 0.18 Å.", "Occupations of the d shells' natural orbitals, out of 1 for each spin, with U = 2.3 eV on Co: Co1, majority 1.00 × 3, 0.99, 0.98 and minority 0.99, 0.34, 0.29, 0.22, 0.16; Co2, majority 1.00, 0.99 × 2, 0.37, 0.36 and minority 0.98 × 2, 0.95, 0.35 × 2.", "The electrons with a U may settle in several states, and this is the lowest that a search found in this cell. The orbitals with a U have less symmetry than the starting structure, and the atoms were free to follow.", "The crystal has moments on Ru, which has no U, and in our tests on such compounds the gap in r²SCAN+U was typically a third of HSE06's."]}, "run_times": {"relaxation_and_ground_state": ["The learned potential PET-OMat, first guess at the structure, which DFT may not use (20 atoms): 14 s on 4 vCPUs (AMD EPYC).", "r²SCAN+U single point, 17 runs (20 atoms): from 19 s (32 k-points, spin-polarised) to 3.0 min (108 k-points, spin-polarised, light settings) on 4 vCPUs (AMD EPYC), summing to 16 min.", "r²SCAN+U single point, 20 runs (spin-polarised): from 12 s (20 atoms, 128 k-points, light settings) to 3.8 min (40 atoms, 64 k-points, light settings) on 16 vCPUs (AMD EPYC), summing to 15 min.", "r²SCAN+U search for the lowest filling of the orbitals, 4 runs (spin-polarised, light settings): from 41 s (40 atoms, 9 k-points) to 24 min (20 atoms, 16 k-points) on 4 vCPUs (AMD EPYC), summing to 33 min.", "r²SCAN+U relaxation, 14 runs (spin-polarised): from 16 s (20 atoms, 64 k-points, 6 steps) to 3.9 min (20 atoms, 196 k-points, 15 steps) on 16 vCPUs (AMD EPYC), summing to 19 min.", "r²SCAN+U single point, 4 runs (20 atoms, 32 k-points, spin-polarised): 74 to 92 s each on 4 vCPUs (AMD EPYC), summing to 5.5 min.", "r²SCAN+U single point, 5 runs (spin-polarised, light settings): from 23 s (20 atoms, 64 k-points) to 2.6 min (40 atoms, 54 k-points) on 16 vCPUs (AMD EPYC), summing to 4.5 min.", "r²SCAN+U relaxation (20 atoms, 375 k-points, spin-polarised, 2 steps): 3.9 min on 16 vCPUs (AMD EPYC).", "r²SCAN+U single point with band energies, 2 runs (40 atoms, 80 k-points, spin-polarised): 67 s (bands at 49 k-points) and 94 s (bands at 95 k-points) on 16 vCPUs (AMD EPYC).", "Together these used 16 vCPU-hours."]}}